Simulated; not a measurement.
{"formula": "V4W3Ru", "space_group": "Pmmm", "property": "orbital make-up of the electronic states", "method": {"name": "r²SCAN, with Löwdin's projections of the states", "program": "our DFT code", "known_error": "In our tests on 61 crystals, our DFT code and VASP agreed within 0.05 eV on a centre and 1 point on a share nine times in ten, but another choice of orbitals often changes a share by 10 to 60% of itself, and typically moves a centre by 0.1 eV, or by 0.3 for an early metal's d and 0.7 for a metal's p."}, "notes": ["Our DFT code projects the states on free atoms' orbitals, made orthogonal by Löwdin's method, and our own script averages over energy, so counts and shares are approximate.", "A shell's centre is the mean energy of the middle 80% of its filled states, over all its element's atoms, and its marks are the means around their 10% and 90% points. Its count includes its share of the bonds, so a formally empty shell has one too.", "Energies are from the Fermi level, and states are counted down to −12 eV, or −17 for V 3d and W 5d. A shell may have gaps between its marks, so its centre is a mean and needn't be a level. Weight in a distant band can pull a mark far out, and the centre too.", "Densities of states are of both spins, and are converged to about 5%, except beside narrow peaks and in dips. Those at the Fermi level are averaged over about 0.1 eV, so beside a steep edge they take in its tail.", "The rest of the states lies in shells that aren't named, such as most elements' outer s, or in no orbital, as between the atoms. Most metals' empty p shells aren't projected on, so their neighbours' counts and shares take in part of that weight.", "These states are calculated without spin–orbit coupling, which would split W 5d."], "values": {"filled_shells": {"V 3d": {"electrons_per_atom": 3.9, "centre_eV": -2.01, "lower_mark_eV": -4.2, "upper_mark_eV": -0.6}, "W 5d": {"electrons_per_atom": 5.1, "centre_eV": -2.43, "lower_mark_eV": -4.4, "upper_mark_eV": -0.8}, "Ru 4d": {"electrons_per_atom": 7.3, "centre_eV": -3.2, "lower_mark_eV": -4.7, "upper_mark_eV": -1.4}}, "states_at_the_fermi_level_per_eV_per_atom": 0.43, "mean_states_per_eV_per_atom_in_ranges_from_the_fermi_level": {"−1.5 to 0 eV": 1.1, "−0.3 to 0 eV": 0.48, "0 to 0.3 eV": 0.47, "0 to 1.5 eV": 0.86}, "shares_at_the_fermi_level_percent": {"V 3d": 47, "W 5d": 26, "Ru 4d": 7, "the rest": 20}, "states_at_the_fermi_level_per_eV_per_atom_of_its_element": {"V 3d": 0.4, "W 5d": 0.3, "Ru 4d": 0.25}}, "structure": {"cell": {"a": 3.043, "b": 4.315, "c": 8.614}, "sites": [["V", "1a", 0, 0, 0], ["V", "1c", 0, 0, 0.5], ["V", "2r", 0, 0.5, 0.2535], ["W", "1f", 0.5, 0.5, 0], ["W", "2s", 0.5, 0, 0.2527], ["Ru", "1h", 0.5, 0.5, 0.5]], "relaxed_in": "r²SCAN", "starting_structure": "a calculated one from the Alexandria database"}, "ground_state": {"method": "r²SCAN", "program": "our DFT code", "energy_above_hull_meV_per_atom": 21, "magnetic_order": "none"}, "notes_on_the_results": {"notes": ["Within 1.5 eV of the Fermi level the density of states, per eV and atom and averaged over about 0.1 eV, is highest (1.59) at −0.90 eV. Within 1.5 eV of the Fermi level it is lowest (0.43) at the Fermi level."]}, "run_times": {"this_property": ["Our DFT code, r²SCAN single point with density of states (8 atoms, 384 k-points, 2,640-point k-mesh for the density of states): 23 s on 16 vCPUs (AMD EPYC)."]}}